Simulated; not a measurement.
{"formula": "Cd3In4Cl10", "space_group": "I4/mmm", "property": "orbital make-up of the electronic states", "method": {"name": "r²SCAN+rVV10, with Löwdin's projections of the states", "program": "our DFT code", "known_error": "In our tests on 61 crystals, our DFT code and VASP agreed within 0.05 eV on a centre and 1 point on a share nine times in ten, but another choice of orbitals often changes a share by 10 to 60% of itself, and typically moves a centre by 0.1 eV, or by 0.3 for an early metal's d and 0.7 for a metal's p."}, "notes": ["Our DFT code projects the states on free atoms' orbitals, made orthogonal by Löwdin's method, and our own script averages over energy, so counts and shares are approximate.", "A shell's centre is the mean energy of the middle 80% of its filled states, over all its element's atoms, and its marks are the means around their 10% and 90% points. Its count includes its share of the bonds, so a formally empty shell has one too.", "In our tests against measurement (in arXiv:1505.05245 and arXiv:2007.11150), r²SCAN put the d states of Zn and Cd 1.6 to 3.2 eV too high.", "Energies are from the valence-band top, and states are counted down to −17 eV. A shell may have gaps between its marks, so its centre is a mean and needn't be a level. Weight in a distant band can pull a mark far out, and the centre too.", "The shares of the highest filled and the lowest empty state are means over any states that are degenerate with them. Those within 0.3 eV can differ, since a flatter band nearby can outweigh that state.", "These states are calculated without spin–orbit coupling, which would split In 5p.", "The remaining notes are on the crystal's structure and ground state.", "The gap of a halide in r²SCAN+rVV10 is typically 25 to 35% too narrow, by our tests."], "caution": "Some of these results are doubtful; see the notes after them.", "structure": {"cell": {"a": 5.151, "c": 35.776}, "sites": [["Cd", "2a", 0, 0, 0], ["Cd", "4e", 0, 0, 0.1454], ["In", "4e", 0, 0, 0.2998], ["In", "4e", 0, 0, 0.4314], ["Cl", "4c", 0, 0.5, 0], ["Cl", "4e", 0, 0, 0.0717], ["Cl", "4e", 0, 0, 0.2164], ["Cl", "8g", 0, 0.5, 0.1397]], "relaxed_in": "r²SCAN+rVV10", "starting_structure": "a calculated one from the Alexandria database"}, "values": {"filled_shells": {"Cd 4d": {"electrons_per_atom": 10.0, "centre_eV": -7.43, "lower_mark_eV": -7.8, "upper_mark_eV": -6.6}, "In 5s": {"electrons_per_atom": 2.0, "centre_eV": -1.89, "lower_mark_eV": -3.8, "upper_mark_eV": -0.2}, "In 5p": {"electrons_per_atom": 0.7, "centre_eV": null, "lower_mark_eV": null, "upper_mark_eV": -1.5}, "Cl 3p": {"electrons_per_atom": 5.6, "centre_eV": -2.15, "lower_mark_eV": -4.2, "upper_mark_eV": -1.0}}, "shares_within_0.3_eV_of_the_valence_band_top_percent": {"In 5s": 48, "Cl 3p": 48, "Cd 4d": 1, "In 5p": 1, "the rest": 2}, "shares_within_0.3_eV_of_the_conduction_band_bottom_percent": {"Cl 3p": 7, "In 5p": 3, "In 5s": 1, "the rest": 89}, "shares_of_the_highest_filled_state_percent": {"Cl 3p": 50, "In 5s": 47, "Cd 4d": 1, "the rest": 1}, "shares_of_the_lowest_empty_state_percent": {"Cl 3p": 5, "In 5p": 3, "In 5s": 1, "the rest": 91}}, "ground_state": {"method": "r²SCAN+rVV10", "program": "our DFT code", "energy_above_hull_meV_per_atom": 61, "magnetic_order": "none"}, "notes_on_the_results": {"notes": ["Part of In 5p lies far down, among the s bands, which pull its lower mark down to −14.7 eV, and can pull its centre too, which comes out at −4.65 eV, so neither is given as a value.", "The rest of the states lies in shells that aren't named, such as most elements' outer s, or in no orbital, as between the atoms. At the conduction-band bottom it is so large that the named shells are a poor description. Most metals' empty p shells aren't projected on, so their neighbours' counts and shares take in part of that weight."]}, "run_times": {"this_property": ["Our DFT code, r²SCAN+rVV10 single point with density of states (17 atoms, 5×5×5 k-mesh, 11×11×11 k-mesh for the density of states): 64 s on 16 vCPUs (Intel Xeon)."]}}